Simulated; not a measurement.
{"material": "amorphous P₀.₇Si₀.₃O₂.₃₅ on 4H-SiC", "family": "amorphous insulators on GaN and silicon carbide", "design": {"channel": "4H-SiC", "host": "P", "guest": "Si", "share": 0.3, "nitrogen": 0}, "what": "one cell of amorphous P₀.₇Si₀.₃O₂.₃₅", "formula": "O80P24Si10", "method": "Quenched from the melt with the learned potential PET-MAD, which also gave the vibrations, and relaxed with its cell in r²SCAN (our DFT code). The gap with vibrations is from one snapshot, so its difference from the gap at rest is noisy. A gap is at Γ. It passes over one filled level for every 20 anions, and up to as many empty ones that are spread over fewer than ten atoms. The optical permittivity is from r²SCAN in VASP.", "check_against_measurements": {"summary": "Barriers for holes were compared with 18 photoemission values from three groups, mostly of simple oxides on GaN. A change of insulator within one group's values was 0.63 eV off, against 1.03 eV for predicting no change, but among the metal oxides alone it was hardly better than predicting no change. Barriers for electrons failed the same check (1.6 eV off, no better than no change), and oxynitrides, the interface's own dipole and the other properties are unchecked.", "properties": {"barrier for holes": {"bar": "missed, with an error in a change of 0.63 eV, where 0.5 was allowed and predicting no change gives 1.03", "least_change_taken_as_resolved": "0.65 eV"}}, "failed": {"barrier for electrons": "an error in a change of 1.63 eV, against a bar of 0.50 and 1.60 for predicting no change"}}, "known_limit": "Against 12 measured cases on GaN and SiC, ten of this method's conduction edges were within about 0.8 eV, as often high as low. MgO's was about 3 eV too low, and that of an oxide of Al and Ti 1.5 eV too high. So a change in the barrier for electrons between insulators was no better than predicting none.", "caveats": ["By our own rule, a cell is partly crystallised if its cations' strongest Bragg peak is over half a perfect crystal's. Glassy ones have 0.15 to 0.4 of it, and some lie between.", "The hybrid's gaps of these glasses can miss those of real films by about 2 eV either way. Silica's is 9.9 eV against a measured 8.9 (Afanas'ev and Stesmans, 2000), and MgO's barriers on GaN are 2.3 eV for holes and 0.1 for electrons, against a measured 1.2 and 2.8 (Supardan and colleagues, 2019)."], "quench_ps": 13.8, "partly_crystallised": false, "density_g_cm3": 1.861, "optical_permittivity_zz": 1.933, "gap_ev": {"r2scan": 4.935, "hse06": 6.072, "dielectric_dependent_pbe0": 9.717, "dielectric_dependent_pbe0_with_vibrations": 9.378}, "cations": {"P": {"anions_around": 3.958, "median_bond_angstrom": 1.575}, "Si": {"anions_around": 4.1, "median_bond_angstrom": 1.624}}, "largest_force_left_ev_angstrom": 0.045, "structure_from_learned_potential": {"lattice_angstrom": [[12.686, 0.0, 0.0], [0.0, 12.686, 0.0], [0.0, 0.0, 12.686]], "sites_fractional": [["O", 0.1553, 0.4894, 0.6319], ["P", 0.5973, 0.2648, 0.704], ["P", 0.3949, 0.1994, 0.7886], ["P", 0.4299, 0.6944, 0.1855], ["Si", 0.0779, 0.1315, 0.9909], ["O", 0.2057, 0.3398, 0.2129], ["O", 0.6215, 0.1496, 0.0667], ["O", 0.9331, 0.1717, 0.7755], ["Si", 0.8611, 0.4002, 0.9455], ["O", 0.1785, 0.1573, 0.2972], ["O", 0.4143, 0.7999, 0.2232], ["O", 0.5637, 0.2964, 0.5997], ["P", 0.1796, 0.1958, 0.415], ["O", 0.2541, 0.6492, 0.5901], ["O", 0.5283, 0.6589, 0.9034], ["O", 0.0407, 0.4565, 0.2973], ["O", 0.7692, 0.0191, 0.1187], ["O", 0.3779, 0.7916, 0.5146], ["O", 0.7753, 0.7979, 0.8424], ["P", 0.1435, 0.614, 0.6431], ["O", 0.0637, 0.6429, 0.5526], ["Si", 0.7268, 0.0582, 0.755], ["P", 0.0111, 0.5735, 0.2647], ["P", 0.7098, 0.1121, 0.1459], ["O", 0.0718, 0.1479, 0.4574], ["O", 0.9805, 0.9783, 0.7965], ["O", 0.0919, 0.0015, 0.0463], ["O", 0.7858, 0.0086, 0.3407], ["O", 0.5321, 0.4373, 0.2234], ["P", 0.0983, 0.3703, 0.9266], ["O", 0.0159, 0.0831, 0.625], ["Si", 0.9539, 0.6159, 0.4938], ["P", 0.8844, 0.4196, 0.608], ["O", 0.7418, 0.7928, 0.6415], ["O", 0.9046, 0.5581, 0.204], ["O", 0.4552, 0.6257, 0.7151], ["O", 0.565, 0.5401, 0.0504], ["O", 0.8236, 0.4281, 0.0644], ["O", 0.7021, 0.5429, 0.1884], ["O", 0.3152, 0.1724, 0.1433], ["O", 0.6476, 0.0967, 0.4619], ["P", 0.182, 0.972, 0.9683], ["O", 0.7934, 0.4855, 0.6608], ["P", 0.098, 0.3931, 0.6929], ["Si", 0.3646, 0.0815, 0.0724], ["O", 0.7747, 0.2195, 0.1605], ["O", 0.5064, 0.2597, 0.7919], ["O", 0.7993, 0.8756, 0.4801], ["O", 0.1312, 0.4113, 0.8088], ["Si", 0.8116, 0.4746, 0.1789], ["P", 0.0452, 0.0401, 0.5129], ["O", 0.144, 0.3171, 0.4084], ["O", 0.9846, 0.4257, 0.9338], ["O", 0.831, 0.2807, 0.9206], ["O", 0.7709, 0.0906, 0.8697], ["O", 0.8288, 0.0431, 0.676], ["P", 0.54, 0.0651, 0.0152], ["O", 0.6398, 0.5671, 0.7689], ["O", 0.3783, 0.5971, 0.4388], ["O", 0.4764, 0.0249, 0.1154], ["O", 0.4007, 0.0959, 0.7414], ["O", 0.929, 0.0242, 0.4643], ["O", 0.6671, 0.9432, 0.7456], ["O", 0.9327, 0.8703, 0.3283], ["O", 0.3121, 0.2673, 0.8297], ["O", 0.9523, 0.2434, 0.2577], ["O", 0.1732, 0.0838, 0.9088], ["O", 0.1162, 0.2942, 0.6401], ["P", 0.2954, 0.5949, 0.3455], ["P", 0.8394, 0.2603, 0.261], ["P", 0.8717, 0.9376, 0.3968], ["O", 0.2902, 0.9883, 0.0363], ["O", 0.5941, 0.7626, 0.7561], ["O", 0.1706, 0.4108, 0.0053], ["O", 0.9491, 0.1214, 0.9823], ["O", 0.3439, 0.6099, 0.2355], ["O", 0.8573, 0.6922, 0.5264], ["P", 0.7034, 0.8262, 0.7587], ["Si", 0.201, 0.2142, 0.1834], ["P", 0.8453, 0.8065, 0.5748], ["O", 0.6532, 0.155, 0.7134], ["O", 0.9409, 0.8473, 0.6218], ["O", 0.67, 0.3493, 0.7622], ["O", 0.7807, 0.2077, 0.358], ["O", 0.19, 0.8729, 0.9117], ["O", 0.9764, 0.4338, 0.6931], ["O", 0.4425, 0.1354, 0.9763], ["O", 0.0771, 0.2528, 0.9153], ["O", 0.6472, 0.1081, 0.257], ["O", 0.5871, 0.9924, 0.9411], ["O", 0.0964, 0.6284, 0.2121], ["P", 0.9449, 0.0587, 0.7235], ["P", 0.7082, 0.1039, 0.3665], ["P", 0.4673, 0.5861, 0.9833], ["Si", 0.874, 0.1643, 0.8922], ["O", 0.3942, 0.5099, 0.9424], ["O", 0.8591, 0.3132, 0.5757], ["O", 0.973, 0.627, 0.3691], ["O", 0.2355, 0.4933, 0.3476], ["O", 0.113, 0.1926, 0.0992], ["O", 0.8046, 0.3796, 0.2659], ["O", 0.5381, 0.6399, 0.2166], ["P", 0.5478, 0.649, 0.7772], ["P", 0.3168, 0.6981, 0.498], ["O", 0.1246, 0.657, 0.7462], ["O", 0.9198, 0.4947, 0.5153], ["P", 0.5815, 0.5277, 0.1744], ["O", 0.7923, 0.4748, 0.8686], ["Si", 0.1532, 0.3968, 0.3107], ["Si", 0.7205, 0.4669, 0.7655], ["O", 0.2739, 0.1765, 0.4757], ["O", 0.1186, 0.9539, 0.5015], ["O", 0.419, 0.6719, 0.0644], ["O", 0.235, 0.6923, 0.3933]]}, "structure_after_r2scan": {"lattice_angstrom": [[12.908, 0.912, 0.65], [0.912, 11.879, 0.231], [0.65, 0.231, 13.517]], "sites_fractional": [["O", 0.1447, 0.4805, 0.6058], ["P", 0.6143, 0.3004, 0.7396], ["P", 0.4345, 0.195, 0.8209], ["P", 0.3864, 0.6901, 0.1745], ["Si", 0.1064, 0.126, 0.982], ["O", 0.1946, 0.3368, 0.1962], ["O", 0.6326, 0.1324, 0.0962], ["O", 0.9711, 0.1559, 0.7777], ["Si", 0.8737, 0.4184, 0.941], ["O", 0.1673, 0.1363, 0.2638], ["O", 0.3495, 0.8052, 0.2024], ["O", 0.5959, 0.3445, 0.6409], ["P", 0.1764, 0.1586, 0.3761], ["O", 0.2007, 0.6679, 0.5648], ["O", 0.484, 0.6995, 0.9105], ["O", 0.0183, 0.4496, 0.2889], ["O", 0.7943, 0.9998, 0.152], ["O", 0.3309, 0.7915, 0.4751], ["O", 0.7781, 0.7642, 0.8382], ["P", 0.0995, 0.6127, 0.6096], ["O", 0.0317, 0.628, 0.5173], ["Si", 0.7612, 0.073, 0.7822], ["P", 0.9741, 0.5794, 0.2704], ["P", 0.7213, 0.1023, 0.1685], ["O", 0.0745, 0.115, 0.4308], ["O", 0.0312, 0.9426, 0.7598], ["O", 0.148, 0.9977, 0.0524], ["O", 0.7979, 0.0241, 0.3621], ["O", 0.5649, 0.4268, 0.1806], ["P", 0.1057, 0.3763, 0.897], ["O", 0.027, 0.0813, 0.6079], ["Si", 0.9172, 0.605, 0.4905], ["P", 0.879, 0.4121, 0.6315], ["O", 0.7168, 0.8145, 0.6646], ["O", 0.8853, 0.577, 0.2003], ["O", 0.4631, 0.703, 0.7215], ["O", 0.5694, 0.572, 0.0335], ["O", 0.8469, 0.4438, 0.0585], ["O", 0.6912, 0.5753, 0.1611], ["O", 0.3185, 0.1594, 0.1213], ["O", 0.6331, 0.1262, 0.4659], ["P", 0.2325, 0.9535, 0.9671], ["O", 0.7921, 0.4983, 0.6886], ["P", 0.1023, 0.3801, 0.6756], ["Si", 0.3952, 0.0665, 0.0587], ["O", 0.7696, 0.2189, 0.1663], ["O", 0.5099, 0.289, 0.8123], ["O", 0.7807, 0.9029, 0.51], ["O", 0.1383, 0.4011, 0.7785], ["Si", 0.8071, 0.4971, 0.1629], ["P", 0.0453, 0.0183, 0.5066], ["O", 0.1386, 0.2926, 0.3845], ["O", 0.9899, 0.4453, 0.906], ["O", 0.8623, 0.2901, 0.919], ["O", 0.8087, 0.0965, 0.8837], ["O", 0.8583, 0.0462, 0.6967], ["P", 0.5803, 0.0382, 0.0427], ["O", 0.629, 0.6055, 0.7939], ["O", 0.3295, 0.5812, 0.4221], ["O", 0.4929, 0.9999, 0.1224], ["O", 0.4742, 0.0951, 0.7634], ["O", 0.9257, 0.022, 0.4823], ["O", 0.6942, 0.9676, 0.7872], ["O", 0.9311, 0.8446, 0.3764], ["O", 0.3376, 0.2326, 0.881], ["O", 0.9383, 0.2271, 0.2519], ["O", 0.1989, 0.0606, 0.8969], ["O", 0.1336, 0.272, 0.629], ["P", 0.2566, 0.5895, 0.3351], ["P", 0.8268, 0.2653, 0.2532], ["P", 0.8681, 0.9388, 0.4278], ["O", 0.3439, 0.9789, 0.0018], ["O", 0.5844, 0.8169, 0.8031], ["O", 0.1747, 0.4207, 0.9585], ["O", 0.9849, 0.1044, 0.9735], ["O", 0.3164, 0.5981, 0.2317], ["O", 0.8207, 0.6932, 0.5396], ["P", 0.7034, 0.837, 0.7833], ["Si", 0.198, 0.2063, 0.1596], ["P", 0.819, 0.8094, 0.5918], ["O", 0.681, 0.1818, 0.7496], ["O", 0.9166, 0.826, 0.6284], ["O", 0.6663, 0.3791, 0.8054], ["O", 0.7574, 0.234, 0.3516], ["O", 0.2483, 0.838, 0.9326], ["O", 0.9778, 0.4236, 0.6905], ["O", 0.4936, 0.1171, 0.9844], ["O", 0.091, 0.2511, 0.9023], ["O", 0.6518, 0.1105, 0.2745], ["O", 0.6547, 0.953, 0.9909], ["O", 0.0559, 0.647, 0.2368], ["P", 0.9782, 0.0448, 0.716], ["P", 0.7014, 0.1237, 0.3755], ["P", 0.4625, 0.595, 0.9788], ["Si", 0.9109, 0.1608, 0.8923], ["O", 0.4345, 0.4968, 0.9353], ["O", 0.8555, 0.2981, 0.6228], ["O", 0.9092, 0.6094, 0.3725], ["O", 0.2019, 0.4866, 0.3366], ["O", 0.1201, 0.2048, 0.0773], ["O", 0.7924, 0.3962, 0.2457], ["O", 0.5015, 0.6408, 0.2005], ["P", 0.5341, 0.7039, 0.7966], ["P", 0.266, 0.705, 0.4701], ["O", 0.0539, 0.6517, 0.7054], ["O", 0.9012, 0.4774, 0.5299], ["P", 0.5825, 0.54, 0.1471], ["O", 0.7867, 0.5004, 0.8842], ["Si", 0.1374, 0.3879, 0.297], ["Si", 0.7179, 0.4957, 0.7935], ["O", 0.2749, 0.1173, 0.4154], ["O", 0.11, 0.9086, 0.4995], ["O", 0.3815, 0.654, 0.0653], ["O", 0.1915, 0.7033, 0.3752]]}, "run_times": ["r²SCAN and HSE06 on the channel's crystal in our DFT code (8 atoms): 8 s on 16 vCPUs (Intel Xeon).", "melt, quench and vibrations of the glass with PET-MAD, 6 runs (114 atoms): 2,326 to 2,442 s each on 4 vCPUs (AMD EPYC).", "r²SCAN relaxation of the glass in our DFT code, 5 runs (114 atoms): 423 to 877 s each on 16 vCPUs (AMD EPYC, Intel Xeon).", "levels of the glass in our DFT code, once with HSE06 and twice with dielectric-dependent PBE0, 5 runs (114 atoms): 280 to 1,039 s each on 16 vCPUs (AMD EPYC, Intel Xeon).", "r²SCAN relaxation of the glass in our DFT code, with no result: 3,830 s on 16 vCPUs (AMD EPYC).", "melt and quench of the insulator on the channel with PET-MAD, 10 runs (284 atoms): 1,264 to 2,350 s each on 16 vCPUs (AMD EPYC, Intel Xeon).", "r²SCAN relaxation of the stack in our DFT code, 10 runs (380 atoms): 287 to 740 s each on 16 vCPUs (AMD EPYC, Intel Xeon)."]}